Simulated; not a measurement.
{"formula": "Na2Ba4Tc2O11", "space_group": "Amm2", "property": "relaxed structure and formation energy", "method": {"name": "r²SCAN", "program": "dft", "known_error": "On oxides and halides in our tests, it missed measured formation enthalpies by 0.07 eV per atom and volumes by 1% on average. Its competing phases and elements may have used any of our builds. Put on one zero, their energies agreed within 0.13 meV per atom in nine of ten, but about one magnetic run in fifty ended in another state."}, "notes": ["A learned potential took the relaxation's first steps, and DFT finished it. No distortion of lower symmetry was looked for, except any that an order of spins or orbitals brings, so the crystal may be unstable against one.", "The hull is built from a list of measured and predicted phases of these elements, in the same method. Most of those were relaxed by a learned potential and then loosely by DFT, which in a few left the potential's cell as it was.", "In our tests the cohesive energies of 22 transition metals missed by 0.4 eV per atom on average, and a compound carries its elements' errors in proportion.", "The density takes Tc's mass number as 98.", "A label such as Na1 counts that element's sites, in the structure's order.", "The formation energy is relative to bcc Na, bcc Ba, hcp Tc and O₂ molecules.", "Our list of phases has no other structure of this formula, so none was compared.", "Technetium has no stable isotope, so this crystal is radioactive.", "r²SCAN can choose the wrong magnetic order, or give one to a crystal that really has none."], "caution": "Some of these results are doubtful; see the notes after them.", "values": {"formation_energy_eV_per_atom": -2.375, "energy_above_hull_meV_per_atom": 0, "cohesive_energy_eV_per_atom": 5.22, "band_gap_eV": 0.16, "gap_is_direct": true, "least_direct_gap_eV": 0.16, "density_g_per_cm3": 5.51, "volume_Å3_per_atom": 15.35, "magnetic_order": "ferromagnetic", "kind_of_order_is_decided_in_this_method": false, "net_moment_μB_per_formula_unit": 2.0, "dimensions_of_bonding": 3, "is_polar": true, "nearest_neighbours_Å": {"Tc–O": 1.75, "Na–O": 2.21, "Ba–O": 2.69}, "neighbours": {"Na1": "6 O at 2.21 to 2.38 Å [NaO₆ octahedron, angles 86 to 94°]", "Na2": "5 O (1 at 2.24, 2 at 2.32 and 2 at 2.53 Å)", "Ba": "10 O at 2.69 to 3.14 Å", "Tc1": "6 O at 1.85 to 1.98 Å [TcO₆ octahedron]", "Tc2": "5 O (1 at 1.75, 2 at 1.84 and 2 at 1.91 Å) [TcO₅ trigonal bipyramid]", "O1, O2, O4, O5 and O6": "1 Tc at 1.85 to 1.98 Å, 1 Na at 2.21 to 2.38 Å and 4 Ba at 2.78 to 3.10 Å", "O3": "1 Tc at 1.75 Å, 1 Na at 2.24 Å and 4 Ba at 3.14 Å", "O7": "1 Tc at 1.84 Å, 1 Na at 2.53 Å and 2 Ba at 2.69 Å"}, "shortest_distances_of_other_pairs_Å": {"Na–Ba": 3.48, "Ba–Tc": 3.48, "Ba–Ba": 3.82, "Na–Tc": 3.99}, "lowest_mixture_of_other_formulas": [{"formula": "NaBa3Tc2O9", "space_group": "P-3m1", "share_of_atoms": 0.451, "formation_energy_eV_per_atom": -2.387, "structure_is_from": "Alexandria"}, {"formula": "Ba11Tc4O24", "space_group": "I4_1/a", "share_of_atoms": 0.293, "formation_energy_eV_per_atom": -2.513, "structure_is_by_analogy": true}, {"formula": "Na5TcO6", "space_group": "C2/m", "share_of_atoms": 0.18, "formation_energy_eV_per_atom": -1.744, "structure_is_by_analogy": true}, {"formula": "BaO", "space_group": "Fm-3m", "share_of_atoms": 0.075, "formation_energy_eV_per_atom": -2.759, "structure_is_from": "the Materials Project"}], "energy_above_that_mixture_meV_per_atom": -39}, "structure": {"cell": {"a": 8.566, "b": 8.13, "c": 8.374}, "sites": [["Na", "2a", 0, 0, 0], ["Na", "2b", 0.5, 0, 0.4747], ["Ba", "8f", 0.2228, 0.2478, 0.2541], ["Tc", "2a", 0, 0, 0.5047], ["Tc", "2b", 0.5, 0, 0.9983], ["O", "2a", 0, 0, 0.2694], ["O", "2a", 0, 0, 0.7326], ["O", "2b", 0.5, 0, 0.2077], ["O", "4c", 0.2311, 0, 0.5074], ["O", "4c", 0.2775, 0, 0.979], ["O", "4d", 0, 0.2277, 0.4979], ["O", "4e", 0.5, 0.1994, 0.8948]], "relaxed_in": "r²SCAN", "before_relaxation": {"source": "a guess, made by putting other elements into another crystal's structure, and relaxing or resizing it with learned potentials", "space_group": "Amm2", "cell": {"a": 8.502, "b": 8.169, "c": 8.298}, "sites": [["Na", "2a", 0, 0, 0], ["Na", "2b", 0.5, 0, 0.4737], ["Ba", "8f", 0.2232, 0.2464, 0.2526], ["Tc", "2a", 0, 0, 0.5048], ["Tc", "2b", 0.5, 0, 0.9951], ["O", "2a", 0, 0, 0.2724], ["O", "2a", 0, 0, 0.732], ["O", "2b", 0.5, 0, 0.2087], ["O", "4c", 0.2304, 0, 0.5074], ["O", "4c", 0.2765, 0, 0.9847], ["O", "4d", 0, 0.2305, 0.4998], ["O", "4e", 0.5, 0.2008, 0.898]]}}, "notes_on_the_results": {"notes": ["Through its 6 O, Na1 shares faces with 8 Ba, and corners with 6 Tc. Through its 5 O, Na2 shares faces with 4 Ba, and corners with 4 Ba and 5 Tc. Through its 10 O, Ba shares faces with 3 Na, 5 Ba and 2 Tc, edges with 1 Ba and 2 Tc, and corners with 1 Na and 9 Ba. Through its 6 O, Tc1 shares faces with 8 Ba, and corners with 6 Na. Through its 5 O, Tc2 shares edges with 8 Ba, and corners with 5 Na.", "The relaxed crystal is itself among the listed phases, one built by analogy with a form of Na₂Ba₄W₂O₁₁.", "The magnetic order is undecided, since the lowest states are too close to rank with confidence.", "The gap depends on the order: in r²SCAN and on the same k-points, another state, with opposed spins and no net moment, has a gap that is 0.26 eV wider.", "The band gap is direct, at Γ. Both edges of the gap belong to the majority spin.", "Without a U, the gap in r²SCAN of a compound with moments on an open d shell can be several times too narrow."]}, "run_times": {"relaxation_and_ground_state": ["The learned potential PET-MAD, first guess at the structure, which DFT may not use (19 atoms): 14 s on 4 vCPUs (AMD EPYC).", "r²SCAN single point, 7 runs (19 atoms): from 20 s (54 k-points, spin-polarised, light settings) to 60 s (36 k-points, spin-polarised, light settings) on 4 vCPUs (Intel Xeon), summing to 4.0 min.", "r²SCAN single point, 13 runs (spin-polarised): from 9 s (38 atoms, 3×3×3 k-mesh, light settings) to 2.4 min (76 atoms, 32 k-points, light settings) on 16 vCPUs, summing to 12 min.", "r²SCAN relaxation (19 atoms, 150 k-points, spin-polarised, 8 steps): 61 s on 16 vCPUs (Intel Xeon).", "r²SCAN single point with band energies, 2 runs (19 atoms, 192 k-points, spin-polarised): 33 s (bands at 101 k-points) and 65 s (bands at 4 k-points) on 16 vCPUs.", "Together these used 4.2 vCPU-hours."]}}